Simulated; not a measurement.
{"formula": "AcBi3S6", "space_group": "P2_1/m", "property": "point defect", "of": {"defect": "Mg on Ac's site"}, "method": {"name": "r²SCAN+rVV10 supercell at one k-point, searched from several starting structures in PBEsol, corrected for its size, and set against HSE06's band edges", "program": "VASP 6.6.1, with our DFT code for the band edges and the permittivity, and pydefect 0.10.1 for the correction", "known_error": "Twenty-four acceptors' levels were 0.26 eV from measured ones on average, and mostly too deep; formation energies were 0.5 eV off for Schottky and Frenkel pairs, nearly all in halides, and a like calculation of neutral oxygen vacancies was 0.8 eV off."}, "notes": ["Charges from +1 to −1 were calculated, in a supercell of 60 atoms whose images lie 11.6 Å apart. There, at one mean-value k-point, away from Γ, VASP relaxed ten defect structures with PBEsol, and then, with r²SCAN+rVV10, the best at each charge that the defect held. A relaxation stops, often at its first step in the second functional, once it is predicted to gain under 4 meV more in the first or 8 meV in the second, and that gain is counted. One that runs out of steps may have up to 50 meV left. The size correction (after Kumagai and Oba) uses a static permittivity of 22 to 51 by axis.", "This Mg has no valence electron left to give once the defect's charge is −1, so at +1 the further holes are on the host's atoms. Only the nearest neighbours are listed, so longer bonds may be left out.", "The remaining notes are on the crystal's structure and ground state.", "Without spin–orbit coupling, the gap in r²SCAN+rVV10 of a compound of Pb, Bi or Po can be far wider than the real one, as it is in PbTe and Bi₂Te₃.", "With spin–orbit coupling a gap in r²SCAN+rVV10 is usually too narrow, so it needn't be nearer the real one than the gap without."], "structure": {"cell": {"a": 11.604, "b": 4.088, "c": 11.766, "beta": 107.63}, "sites": [["Bi", "2e", 0.0551, 0.25, 0.1645], ["Bi", "2e", 0.3445, 0.25, 0.9042], ["Bi", "2e", 0.814, 0.25, 0.5206], ["Ac", "2e", 0.4545, 0.25, 0.3059], ["S", "2e", 0.0256, 0.25, 0.3835], ["S", "2e", 0.0996, 0.25, 0.9259], ["S", "2e", 0.3816, 0.25, 0.5353], ["S", "2e", 0.5745, 0.25, 0.8969], ["S", "2e", 0.6994, 0.25, 0.2486], ["S", "2e", 0.7572, 0.25, 0.7247]], "relaxed_in": "r²SCAN+rVV10", "starting_structure": "a calculated one from the Open Quantum Materials Database"}, "values": {"host_band_gap_eV": 2.04, "stable_charges": [1, -1], "transition_levels": [{"charges": "+1/-1", "above_valence_band_eV": 0.74, "below_conduction_band_eV": 1.3}], "formation_energy_with_fermi_level_at_valence_band_top_eV": {"+1": 0.82, "0": 2.02, "-1": 2.3}, "formation_energy_with_fermi_level_in_mid_gap_eV": 1.28, "growth_for_these_energies": {"favours_the_defect": "most", "chemical_potentials_from_elements_at_0_K_eV": {"Mg": -3.09, "Ac": -6.0}, "in_equilibrium_with": ["solid Bi₂S₃ from the Materials Project", "solid AcS₂ (structure by analogy)", "solid Bi₂MgS₄ from OQMD"]}, "capture_of_a_carrier": {"charge_before": 0, "captures": "electron", "zero_phonon_line_eV": 1.75, "relaxation_energy_eV": 0.71, "mean_phonon_energy_meV": 22, "huang_rhys_factor": null, "classical_barrier_to_nonradiative_capture_eV": 0.38, "emission_peak_if_radiative_eV": 1.04, "emission_width_at_300_K_eV": 0.47}}, "ground_state": {"method": "r²SCAN+rVV10", "program": "our DFT code", "energy_above_hull_meV_per_atom": 0, "magnetic_order": "none"}, "notes_on_the_results": {"notes": ["Aligned by the mean electrostatic potential, HSE06's valence-band top lies 0.29 eV below r²SCAN+rVV10's, and its conduction-band bottom 0.11 eV above r²SCAN+rVV10's, whose gap is 1.64 eV with the supercell's settings. These values leave out spin–orbit coupling, which narrows the ground state's gap by 0.62 eV. Unless it is said below, a deep level stays put while those edges move, so its depth changes by that edge's shift.", "The level (+1/−1) takes more than one electron at once (negative U), and there the charge 0 lies 0.45 eV higher.", "At a charge of −1, it has 4 S at 2.51 to 2.71 Å, where Ac had 8 S at 3.02 to 3.13 Å (of which 4 S are now 3.53 to 3.78 Å away), and lies 0.8 Å off the site. At a charge of +1, it has 5 S at 2.50 to 3.05 Å, where Ac had 8 S at 3.02 to 3.13 Å (of which 3 S are now 3.42 to 3.99 Å away), and lies 0.9 Å off the site, and one S atom has moved 1.4 Å towards the defect's site, and two S have formed a bond of 2.11 Å.", "At a charge of 0 the defect can capture an electron from the conduction-band bottom, which frees 1.75 eV. The atoms then move, by 10.7 amu^½ Å in mass-weighted distance, and give 0.71 eV to phonons, so the emission peaks at 1.04 eV. Of that relaxation, 0.14 eV is the correction for the cell's size, mostly for the ions' polarisation beyond it. The motion and its forces are only those within the cell. By the forces that set off that motion, the phonons' mean energy is 22 meV, and so the Huang–Rhys factor is 33. That makes the band 0.29 eV wide at half its height in the cold, and 0.47 eV at 300 K. The two states' parabolas cross 0.38 eV up, which is the classical barrier to capture without light. Any error in HSE06's gap passes into these energies. This capture is at the level (0/−1), 0.29 eV above the valence-band top and 1.75 eV below the conduction-band bottom. That isn't among the levels above, since the state at a charge of 0 misses being stable by 0.45 eV where it comes nearest. In that state, with one unpaired electron and 77% of the atoms' spin on two S, it has 5 S at 2.50 to 2.92 Å, where Ac had 8 S at 3.02 to 3.13 Å (of which 3 S are now 3.75 to 3.92 Å away), and lies 0.9 Å off the site, and one S atom has moved 0.7 Å towards the defect's site. Stiff modes rule the phonons' mean energy, and far softer ones the atoms' motion, so that Huang–Rhys factor can't be trusted. In our tests in GaN, this method's emission peaks were 0.15 to 0.9 eV too low."]}, "run_times": {"this_property": ["Our DFT code, r²SCAN single point, 2 runs (20 atoms): 63 s (18 k-points) and 72 s (84 k-points) on 4 vCPUs (Intel Xeon).", "Our DFT code, r²SCAN single point with band energies, 3 runs (20 atoms, 18 k-points): from 47 s (bands at 35 k-points) to 75 s (bands at 67 k-points) on 4 vCPUs (Intel Xeon), summing to 3.2 min.", "Our DFT code, r²SCAN single point with band energies (20 atoms, 48 k-points, bands at 4 k-points): 26 s on 16 vCPUs (Intel Xeon).", "Our DFT code, HSE06 single point with band energies (20 atoms, 15 k-points, bands at 3 k-points): 1.9 min on 32 vCPUs (Intel Xeon).", "Our DFT code, r²SCAN DFPT Γ-point phonons, permittivity and Born charges with their ground state (20 atoms, 36 k-points, 144-point k-mesh for the field's response in a reduced basis): 36 min on 16 vCPUs (Intel Xeon).", "Our DFT code, r²SCAN DFPT permittivity and Born charges with their ground state (20 atoms, 120 k-points, 384-point k-mesh for the field's response in a reduced basis): 20 min on 16 vCPUs (Intel Xeon).", "pydefect, finite-size charge corrections, 11 runs: 1 to 3 s each on 4 vCPUs (AMD EPYC), summing to 28 s.", "Its runs, timed or not, include those on the perfect crystal, and any on an element, but not those behind its hull of competing phases."]}}